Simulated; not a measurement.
{"material": "amorphous Zr₅₅Hf₁₉Si₁₆Ti₁₀ oxide", "family": "amorphous high-κ oxides", "design": {"base": "Zr", "second": "Ti", "second_percent": 10, "third": "Hf", "third_percent": 19, "fourth": "Si", "fourth_percent": 16, "nitrogen": 0}, "nominal_atomic_percent": {"Hf": 6.33, "O": 66.67, "Si": 5.33, "Ti": 3.33, "Zr": 18.33}, "method": "One cell of this glass, which learned potentials quenched from the melt and DFT then relaxed. One cell's values scatter about the glass's. Springs kept the hot anions from pairing. So fast a quench leaves more disorder than a real glass has, and the composition may really crystallise or unmix. VASP then calculated the cells in r²SCAN+rVV10 at one k-point, without spin. A cell counts as relaxed if no force is over 0.15 eV/Å. A learned potential proposes how the ions follow a strain or a field, and directions in which it slides are pinned. That can leave one cell's modulus a fifth too high. The moduli are Voigt's averages, an upper bound. Neighbours are counted within 1.32 times the cation's usual distance to its three nearest anions, and their means are over the cations. The mean bond length averages each kind of bond's median. The formation energy is from the elements' crystals and molecules, whose runs had their own cutoff and k-meshes, with no correction. The electrons' responses are plain r²SCAN's. The spectrum is of independent electrons on a finer mesh, with the empty bands raised by HSE06's shift. Tauc's line is fitted where α is 30,000 to 200,000 per cm, and no gap is given where it ends well below the cells' lowest transitions. The index is at 633 nm, from ε∞ in a finite field, with that spectrum's dispersion.", "check_against_measurements": {"summary": "Against measurements on dense films and bulk glasses of oxides and oxynitrides, this method's mean error, and its root-mean-square error in a change, were: density 1% low and 5% (45 cases); Young's modulus 18% low and 21% (29 cases); index 1% high and 3% (34 cases); dielectric constant κ 3% low and 37% (76 cases); Tauc gap 13% low and 23% (31 cases, and 1 with no value). Over amorphous materials of all sorts, they were 1% high and 2% for 50 bond lengths, and 1% high and 13% for 53 coordination numbers. No formation energy or thermal conductivity was compared.", "properties": {"density": {"bar": "met", "least_change_taken_as_resolved": "12%"}, "Young's modulus": {"bar": "missed, with an error in a change of 21% (23% among films), against a bar of 11% and 64% for predicting no change", "least_change_taken_as_resolved": "26%"}, "refractive index": {"bar": "missed, with an error in a change of 4.1% among films, against a bar of 3.5% and 19% for predicting no change", "least_change_taken_as_resolved": "7%"}, "dielectric constant κ": {"bar": "missed, with an error in a change of 37% (45% among films), against a bar of 15% and 90% for predicting no change", "least_change_taken_as_resolved": "57%"}, "Tauc gap": {"bar": "missed, with an error in a change of 23%, against a bar of 9% and 39% for predicting no change", "least_change_taken_as_resolved": "26%"}, "mean bond length": {"bar": "missed, with an error in a change of 2.7% among films, against a bar of 2% and 22% for predicting no change", "least_change_taken_as_resolved": "4%"}, "mean coordination number": {"bar": "missed, with an error in a change of 13% (15% among films), against a bar of 10% and 69% for predicting no change", "least_change_taken_as_resolved": "17%"}}}, "known_limit": "In the comparison with measurements, five of nine films with much La or Zr had a calculated κ of 1.6 to 1.8 times the measured one, though two of LaLuO₃ had a third too little. So a rise in κ that comes from adding either may not be real.", "atoms_in_the_cell": {"Hf": 6, "O": 66, "Si": 5, "Ti": 4, "Zr": 18}, "density_g_per_cm3": 5.761, "youngs_modulus_gpa": 131.788, "mean_coordination": 6.212, "mean_bond_length_angstrom": 2.07, "formation_energy_ev_per_atom": -3.525, "static_dielectric_constant": 20.669, "refractive_index": 2.132, "tauc_gap_ev": 4.391, "bulk_modulus_gpa": 114.248, "shear_modulus_gpa": 50.387, "electronic_dielectric_constant": 4.391, "hse06_gap_between_levels_at_gamma_ev": 4.332, "failures": [], "structure_from_the_learned_potential": {"cubic_cell_side_angstrom": 10.586, "positions_angstrom": {"Hf": [[3.037, 8.767, 0.014], [6.75, 7.798, 1.327], [2.464, 9.695, 7.612], [4.367, 6.546, 9.165], [5.759, 9.478, 7.273], [10.171, 3.775, 8.273]], "O": [[3.573, 0.612, 3.796], [1.061, 2.647, 3.865], [5.708, 1.67, 0.958], [0.747, 8.568, 7.289], [8.326, 6.224, 4.986], [1.481, 8.483, 1.316], [9.144, 2.345, 4.211], [4.285, 9.942, 8.78], [9.023, 5.095, 9.249], [4.542, 0.854, 6.683], [5.856, 5.101, 9.23], [3.845, 4.806, 4.964], [5.902, 6.124, 1.833], [8.871, 10.383, 3.021], [10.58, 7.524, 9.719], [3.703, 6.866, 3.115], [2.985, 5.019, 9.016], [5.134, 8.402, 0.166], [0.834, 5.691, 1.031], [0.385, 5.473, 7.469], [1.004, 3.524, 9.687], [3.958, 3.357, 7.139], [4.835, 1.933, 9.185], [10.184, 1.67, 8.744], [7.67, 6.99, 10.33], [3.229, 6.63, 0.456], [9.488, 9.643, 9.043], [6.927, 8.435, 5.767], [8.169, 1.761, 1.749], [10.564, 0.378, 0.761], [9.704, 8.463, 4.981], [9.268, 8.132, 1.254], [2.523, 4.796, 2.481], [3.718, 10.553, 0.853], [4.373, 3.87, 0.961], [10.222, 3.233, 1.726], [5.953, 7.628, 8.206], [2.542, 8.746, 4.242], [7.588, 4.246, 0.632], [2.939, 7.903, 8.743], [5.694, 6.298, 4.774], [1.188, 3.148, 6.855], [7.097, 4.082, 3.457], [9.59, 0.353, 6.239], [2.505, 1.258, 8.277], [1.588, 9.909, 9.607], [0.932, 0.122, 3.506], [2.204, 2.334, 0.923], [10.213, 4.715, 4.976], [7.03, 0.309, 6.335], [9.049, 7.404, 7.501], [6.553, 0.457, 3.635], [7.514, 2.321, 9.059], [1.928, 6.474, 5.814], [9.068, 2.904, 6.766], [3.993, 8.838, 6.4], [4.21, 6.035, 7.092], [6.198, 3.078, 5.653], [7.032, 5.066, 6.811], [0.794, 6.614, 3.529], [4.718, 2.833, 3.418], [9.2, 5.361, 2.342], [1.868, 0.246, 5.873], [6.951, 9.956, 1.201], [6.897, 10.231, 8.822], [7.197, 8.064, 3.319]], "Si": [[7.509, 0.405, 2.311], [7.064, 7.194, 4.672], [3.956, 1.871, 7.832], [2.256, 10.322, 4.345], [10.129, 8.311, 8.337]], "Ti": [[8.278, 3.685, 2.13], [2.037, 6.882, 2.258], [5.191, 4.641, 6.207], [10.446, 9.093, 0.348]], "Zr": [[7.483, 6.295, 8.372], [3.636, 7.23, 5.143], [10.411, 6.763, 5.643], [0.505, 4.522, 3.113], [9.446, 6.111, 0.453], [1.167, 1.386, 9.941], [4.705, 4.959, 2.885], [5.527, 0.022, 10.296], [2.299, 4.874, 7.063], [0.194, 1.953, 5.611], [6.158, 3.315, 10.144], [8.384, 9.878, 4.969], [5.324, 1.489, 4.846], [10.286, 1.391, 2.589], [3.885, 1.788, 1.887], [8.16, 4.07, 5.236], [8.41, 0.851, 8.017], [2.398, 4.48, 0.313]]}}, "structure_relaxed_by_dft": {"cubic_cell_side_angstrom": 10.573, "positions_angstrom": {"Hf": [[3.025, 8.756, 0.01], [6.738, 7.792, 1.322], [2.464, 9.677, 7.603], [4.379, 6.549, 9.172], [5.752, 9.457, 7.26], [10.154, 3.769, 8.259]], "O": [[3.57, 0.59, 3.797], [1.073, 2.63, 3.842], [5.701, 1.654, 0.972], [0.755, 8.547, 7.278], [8.33, 6.21, 4.969], [1.465, 8.476, 1.32], [9.124, 2.377, 4.177], [4.265, 9.926, 8.773], [9.016, 5.091, 9.239], [4.536, 0.853, 6.685], [5.849, 5.086, 9.211], [3.86, 4.802, 4.965], [5.893, 6.123, 1.833], [8.86, 10.39, 2.999], [10.558, 7.519, 9.714], [3.695, 6.839, 3.12], [2.994, 5.016, 9.026], [5.126, 8.373, 0.148], [0.831, 5.69, 1.053], [0.382, 5.476, 7.466], [1.003, 3.531, 9.672], [3.953, 3.351, 7.146], [4.826, 1.923, 9.188], [10.16, 1.676, 8.733], [7.654, 6.973, 10.32], [3.218, 6.635, 0.462], [9.473, 9.64, 9.014], [6.927, 8.416, 5.772], [8.161, 1.767, 1.709], [10.542, 0.376, 0.747], [9.686, 8.456, 4.989], [9.25, 8.11, 1.261], [2.523, 4.787, 2.489], [3.707, 10.528, 0.857], [4.365, 3.859, 0.967], [10.209, 3.236, 1.708], [5.955, 7.624, 8.204], [2.536, 8.715, 4.236], [7.592, 4.256, 0.621], [2.944, 7.886, 8.73], [5.696, 6.296, 4.762], [1.185, 3.148, 6.855], [7.06, 4.086, 3.434], [9.57, 0.376, 6.21], [2.495, 1.256, 8.271], [1.578, 9.89, 9.593], [0.92, 0.108, 3.506], [2.186, 2.324, 0.929], [10.22, 4.687, 4.977], [7.005, 0.308, 6.302], [9.036, 7.39, 7.492], [6.537, 0.462, 3.61], [7.494, 2.35, 9.018], [1.946, 6.448, 5.808], [9.053, 2.912, 6.745], [3.991, 8.83, 6.388], [4.212, 6.033, 7.095], [6.193, 3.077, 5.651], [7.02, 5.071, 6.796], [0.784, 6.604, 3.542], [4.703, 2.816, 3.427], [9.185, 5.351, 2.354], [1.867, 0.245, 5.869], [6.943, 9.937, 1.182], [6.881, 10.234, 8.8], [7.191, 8.079, 3.32]], "Si": [[7.49, 0.418, 2.286], [7.067, 7.189, 4.665], [3.946, 1.864, 7.832], [2.248, 10.294, 4.342], [10.114, 8.301, 8.321]], "Ti": [[8.263, 3.679, 2.125], [2.031, 6.884, 2.277], [5.194, 4.629, 6.228], [10.434, 9.081, 0.365]], "Zr": [[7.484, 6.289, 8.36], [3.656, 7.21, 5.147], [10.421, 6.746, 5.624], [0.508, 4.512, 3.11], [9.432, 6.091, 0.457], [1.164, 1.392, 9.923], [4.713, 4.935, 2.892], [5.516, 0.018, 10.276], [2.301, 4.876, 7.082], [0.209, 1.961, 5.592], [6.148, 3.312, 10.143], [8.37, 9.858, 4.941], [5.318, 1.474, 4.847], [10.281, 1.388, 2.566], [3.869, 1.766, 1.896], [8.145, 4.06, 5.216], [8.395, 0.863, 7.988], [2.391, 4.482, 0.325]]}}, "run_times": ["melt and quench on the learned potential PET-MAD-S 1.6 (with VASP's single points, to correct its pressure), 6 runs (99 to 102 atoms): 5,117 to 10,328 s each on 4 vCPUs (AMD EPYC, Intel Xeon).", "r²SCAN+rVV10 relaxation in VASP, 6 runs (99 to 102 atoms): 273 to 1,176 s each on 16 vCPUs (AMD EPYC, Intel Xeon).", "r²SCAN response to a field in VASP, 4 runs (99 to 102 atoms): 862 to 2,152 s each on 16 vCPUs (AMD EPYC, Intel Xeon).", "r²SCAN+rVV10 force constants in VASP, 4 runs (99 to 102 atoms): 499 to 1,205 s each on 16 vCPUs (AMD EPYC, Intel Xeon).", "r²SCAN+rVV10 elastic constants in VASP, 6 runs (99 to 102 atoms): 1,080 to 3,634 s each on 16 vCPUs (AMD EPYC, Intel Xeon).", "HSE06 levels in VASP, 4 runs (99 to 102 atoms): 255 to 412 s each on 16 vCPUs (AMD EPYC).", "r²SCAN optical spectrum in VASP, 4 runs (99 to 102 atoms): 500 to 934 s each on 16 vCPUs (AMD EPYC, Intel Xeon)."]}